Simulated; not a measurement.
{"formula": "CH4N2S", "space_group": "Pmc2_1", "property": "Bader charges", "method": {"name": "r²SCAN+rVV10, with Bader's analysis of the density", "program": "our DFT code", "known_error": "In our tests on over 100 crystals, our DFT code's and VASP's mean charges of an element differed by 0.01 e in the median, and by about 0.3 e at most, in perchlorates, where our DFT code's match a calculation with all the electrons."}, "notes": ["A Bader charge is not an oxidation state: in a salt it's usually smaller, and in an alloy it also counts how the atoms share the space.", "Our own script averages the atoms' charges, and gives any maximum of the density on a bond between two like atoms of a non-metal or metalloid to those atoms.", "The remaining notes are on the crystal's structure and ground state.", "In a crystal of molecules, the gap in r²SCAN+rVV10 was typically 35 to 45% narrower than by G₀W₀ in our tests."], "values": {"mean_charges_e": {"C": 0.99, "H": 0.47, "N": -1.31, "S": -0.23}, "mean_basin_volumes_Å3": {"C": 6.8, "H": 3.1, "N": 16.9, "S": 30.6}}, "structure": {"cell": {"a": 8.443, "b": 5.493, "c": 7.223}, "sites": [["C", "2a", 0, 0.023, 0], ["C", "2b", 0.5, 0.3729, 0.1687], ["H", "4c", 0.1335, 0.279, 0.4518], ["H", "4c", 0.2412, -0.0138, 0.998], ["H", "4c", 0.2595, 0.4108, 0.173], ["H", "4c", 0.3667, 0.3669, 0.7961], ["N", "4c", 0.1351, 0.099, 0.482], ["N", "4c", 0.3644, 0.4752, 0.2223], ["S", "2a", 0, 0.3285, 0.0478], ["S", "2b", 0.5, 0.1163, 0.0338]], "relaxed_in": "r²SCAN+rVV10", "starting_structure": "a calculated one from the Materials Project"}, "ground_state": {"method": "r²SCAN+rVV10", "program": "our DFT code", "energy_above_hull_meV_per_atom": 19, "magnetic_order": "none"}, "run_times": {"this_property": ["Our DFT code, r²SCAN+rVV10 single point with Bader charges (32 atoms, 120 k-points): 17 s on 16 vCPUs (Intel Xeon)."]}}